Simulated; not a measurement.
{"formula": "ZnAl2S4", "space_group": "Fd-3m", "property": "doping limits", "method": {"name": "r²SCAN supercells of the charged native defects, at one k-point, corrected for their size, and set against HSE06's band edges", "program": "VASP 6.6.1, with our DFT code for the band edges and the permittivity, and pydefect 0.10.1 for the correction", "known_error": "Where two crystals' limits differed by 0.75 eV or more, the one with the lower value had reached the higher measured carrier density in 26 of 26 p-type pairs, mostly against three oxides, and 36 of 47 n-type ones, and in wide gaps the limits can be too hopeful by 0.7 eV or more."}, "notes": ["The limits are from vacancies of Zn, Al and S; interstitial Zn, Al and S; the antisites S on Zn, S on Al, Zn on S, Al on S, Al on Zn and Zn on Al. Net charges are in brackets, with any spin. With its electrons paired, each is taken at its usual charges, or, if it has none, at growing charges of both signs, up to one that is too great for it, and beyond 4 only as far as its ions' full charges lead. Unpaired electrons are tried where one of those states has a level for them. A listed state needn't be the defect's stable one anywhere in the gap, and at a high charge may include carriers that the host traps beside it. The supercell has 56 atoms, and its images lie 10.0 Å apart. There, at one mean-value k-point, away from Γ, VASP relaxed 55 defect structures with PBEsol, and then, with r²SCAN, each defect's best at each charge that it held. A relaxation stops, often at its first step in the second functional, once it is predicted to gain under 4 meV more in the first or 8 meV in the second, and that gain is counted. One that runs out of steps may have up to 50 meV left. The size correction (after Kumagai and Oba) uses a static permittivity of 10.6.", "A limit is the Fermi level at which the first of these native defects costs nothing, and says nothing of whether a dopant dissolves or is shallow.", "The remaining notes are on the crystal's structure and ground state.", "The gap in r²SCAN is typically 20 to 30% too narrow, by our tests."], "structure": {"origin_choice": 2, "cell": {"a": 10.017}, "sites": [["Zn", "8a", 0.125, 0.125, 0.125], ["Al", "16d", 0.5, 0.5, 0.5], ["S", "32e", 0.2593, 0.2593, 0.2593]], "relaxed_in": "r²SCAN", "starting_structure": "a measured one from the Crystallography Open Database"}, "values": {"host_band_gap_eV": 3.43, "p_type_limit_above_valence_band_eV": 1.09, "n_type_limit_below_conduction_band_eV": 0.33, "growth_for_these_limits": "the best for each doping"}, "ground_state": {"method": "r²SCAN", "program": "our DFT code", "energy_above_hull_meV_per_atom": 0, "magnetic_order": "none"}, "notes_on_the_results": {"notes": ["Aligned by the mean electrostatic potential, HSE06's valence-band top lies 0.43 eV below r²SCAN's, and its conduction-band bottom 0.08 eV above r²SCAN's, whose gap is 2.92 eV with the supercell's settings. The chemical potentials are bounded by the crystal's competing phases, calculated in our DFT code with r²SCAN at 0 K. Any lower form of its own formula is ignored.", "p-type limit: 1.09 eV, counted from the valence-band top into the gap. With the Fermi level there, Al on Zn (+) costs nothing. This is in the growth that favours p-type doping most, with chemical potentials, counted from the elements at 0 K, of −1.96 eV for Zn, −3.23 eV for Al and 0.00 eV for S, in equilibrium with elemental S and solid ZnS from the Materials Project.", "In that growth, with the Fermi level at the valence-band top, the formation energies, in the order in which the donors would pin it, are −1.09 eV for Al on Zn (+), −0.32 eV for the S vacancy (2+), 0.33 eV for interstitial Al (3+), 0.48 eV for interstitial Zn (2+), 0.59 eV for S on Zn (2+), 1.40 eV for Zn on S (4+), 1.96 eV for Al on S (5+), 2.89 eV for Al on S (4+, spin 1/2), 2.20 eV for Zn on S (3+, spin 1/2), 0.81 eV for S on Al (+), 3.00 eV for Al on S (3+), 2.12 eV for interstitial Al (2+, spin 1/2), 2.47 eV for Zn on S (2+), 1.31 eV for S on Zn (+, spin 1/2), 2.00 eV for the S vacancy (+, spin 1/2), 4.56 eV for Al on S (2+, spin 1/2), 2.78 eV for interstitial Zn (+, spin 1/2), 4.52 eV for Zn on S (+, spin 1/2) and 6.51 eV for Al on S (+). Al on Zn (+) has 4 S at 2.27 Å, where Zn had 4 S at 2.33 Å.", "n-type limit: 0.33 eV, counted from the conduction-band bottom into the gap. With the Fermi level there, the Zn vacancy (2−) costs nothing. This is in the growth that favours n-type doping most, with chemical potentials, counted from the elements at 0 K, of 0.00 eV for Zn, −0.28 eV for Al and −1.96 eV for S, in equilibrium with elemental Zn and solid ZnS from the Materials Project.", "In that growth, with the Fermi level at the conduction-band bottom, the formation energies, in the order in which the acceptors would pin it, are −0.67 eV for the Zn vacancy (2−), −0.01 eV for Zn on Al (−), 0.75 eV for the Al vacancy (3−), 2.34 eV for the Al vacancy (2−, spin 1/2), 5.44 eV for Zn on S (4−), 4.27 eV for Zn on S (3−, spin 1/2), 4.33 eV for Al on S (3−), 3.41 eV for Zn on S (2−, spin 1), 3.71 eV for Al on S (2−, spin 1/2), 5.05 eV for interstitial S (2−), 3.03 eV for Zn on S (−, spin 1/2), 3.56 eV for Al on S (−, spin 1) and 5.41 eV for interstitial S (−, spin 1/2). Where a defect costs more at a greater charge, by these energies it never takes that charge with the Fermi level in the gap. Around the Zn vacancy (2−), its 4 nearest S (at first 2.33 Å away) move by under 0.05 Å on average.", "HSE06 often falls short in a gap this wide. DD-RSH-CAM, a hybrid whose exact exchange follows the crystal's screening in r²SCAN, puts the band edges 3.9 eV apart, by our DFT code and without spin–orbit coupling. With its edges in place of HSE06's, the same defects would give a p-type limit of 1.34 eV and an n-type limit of 0.52 eV. In our tests on four oxides and nitrides, published n-type limits lay within about 0.2 eV of DD-RSH-CAM's, and three p-type ones between the two hybrids'.", "S on Zn (4+), S on Zn (3+), S on Al (3+) and S on Al (2+) are left out, since each doesn't hold that charge here, and takes electrons from the valence band or from distant atoms. The S vacancy (2−) and the S vacancy (−) are left out, since each doesn't hold that charge here, and gives electrons to the conduction band or to distant atoms. Whether a defect holds a charge was tested only in PBEsol or r²SCAN, so a state that is left out might be held with the Fermi level between r²SCAN's band edge and HSE06's."]}, "run_times": {"this_property": ["Our DFT code, r²SCAN single point (14 atoms, 4×4×4 k-mesh): 5 s on 4 vCPUs (Intel Xeon).", "Our DFT code, HSE06 single point with band energies (14 atoms, 4×4×4 k-mesh, bands at 1 k-point): 45 s on 16 vCPUs (Intel Xeon).", "Our DFT code, r²SCAN single point with band energies (14 atoms, 4×4×4 k-mesh, bands at 4 k-points): 5 s on 4 vCPUs (Intel Xeon).", "Our DFT code, r²SCAN DFPT Γ-point phonons, permittivity and Born charges with their ground state (14 atoms, 4×4×4 k-mesh, further k-points of its own for the field's response): 23 s on 16 vCPUs (Intel Xeon).", "pydefect, finite-size charge corrections, 89 runs: 2 to 3 s each on 4 vCPUs (Intel Xeon), summing to 4.2 min.", "Our DFT code, r²SCAN DFPT permittivity and Born charges with their ground state (14 atoms, 4×4×4 k-mesh, further k-points of its own for the field's response): 13 s on 16 vCPUs (AMD EPYC).", "Our DFT code, RPA@r²SCAN dielectric matrix at one q-point with its ground state (14 atoms, 4 k-points, 1,048 empty bands, 150 eV screening cutoff): 24 s on 16 vCPUs (AMD EPYC).", "Our DFT code, DD-RSH-CAM single point (14 atoms, 4×4×4 k-mesh): 21 s on 16 vCPUs (AMD EPYC).", "Our DFT code, DD-RSH-CAM's screened stand-in single point with band energies (14 atoms, 4×4×4 k-mesh, bands at 1 k-point): 42 s on 16 vCPUs (AMD EPYC).", "Its runs, timed or not, include those on the perfect crystal, and any on an element, but not those behind its hull of competing phases."]}}